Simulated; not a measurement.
{"formula": "TaIrGe", "space_group": "F-43m", "property": "band gap under pressure", "method": {"name": "r²SCAN, from cells of slightly less and more volume with the shape and atoms relaxed, at 0 K", "program": "dft", "known_error": "In our tests of r²SCAN on nine mostly stiff crystals without moments, the gap's dE/d ln V was on average 1.0 eV from the measured one and its dE/dP 7 meV per GPa, though a soft crystal's error per GPa can be many times that."}, "notes": ["The slopes leave out spin–orbit coupling, which can change them.", "The remaining notes are on the crystal's structure and ground state.", "In an intermetallic compound, boride, carbide or silicide of a transition metal, the gap in r²SCAN can be too wide as well as too narrow."], "caution": "Some of these results are doubtful; see the notes after them.", "structure": {"cell": {"a": 5.984}, "sites": [["Ta", "4a", 0, 0, 0], ["Ir", "4c", 0.25, 0.25, 0.25], ["Ge", "4b", 0.5, 0.5, 0.5]], "relaxed_in": "r²SCAN", "starting_structure": "a calculated one from the Alexandria database"}, "values": {"gap_slope_with_pressure_meV_per_GPa": -2.9, "gap_slope_with_log_volume_eV": 0.64, "least_direct_gap_slope_with_log_volume_eV": 0.15, "hydrostatic_bulk_modulus_GPa": 216}, "ground_state": {"method": "r²SCAN", "program": "dft", "energy_above_hull_meV_per_atom": 0, "band_gap_eV": 1.17, "band_gap_with_spin_orbit_eV": 1.13, "magnetic_order": "none"}, "notes_on_the_results": {"notes": ["With 2% less and more volume (steps of 0.02 in ln V), and the shape and atoms relaxed, the pressure changes by +4.52 and −4.13 GPa, which is a bulk modulus of 216 GPa.", "The r²SCAN gap changes by −14 meV when squeezed and by +11 meV when stretched, so dE/d ln V is 0.64 eV and dE/dP is −2.9 meV per GPa.", "The least direct gap changes by −5 meV when squeezed and by +1 meV when stretched, so its dE/d ln V is 0.15 eV and its dE/dP is −0.7 meV per GPa. The two sides differ, so that slope is rough.", "A slope of under 1 eV in the volume is within the method's error, so even its sign is unsure."]}, "run_times": {"this_property": ["r²SCAN relaxation in a fixed cell, 3 runs (3 atoms, 9×9×9 k-mesh, 1 step): 5 to 7 s each on 4 vCPUs (AMD EPYC), summing to 17 s.", "r²SCAN single point with band energies, 3 runs (3 atoms, 6×6×6 k-mesh, bands at 34 k-points): 5 s each on 4 vCPUs (AMD EPYC), summing to 15 s.", "Together these used 2.1 vCPU-minutes."]}}